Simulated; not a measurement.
{"formula": "C6H7NO3S", "space_group": "Pca2_1", "property": "orbital make-up of the electronic states", "method": {"name": "r²SCAN+rVV10, with Löwdin's projections of the states", "program": "our DFT code", "known_error": "In our tests on 61 crystals, our DFT code and VASP agreed within 0.05 eV on a centre and 1 point on a share nine times in ten, but another choice of orbitals often changes a share by 10 to 60% of itself, and typically moves a centre by 0.1 eV, or by 0.3 for an early metal's d and 0.7 for a metal's p."}, "notes": ["Our DFT code projects the states on free atoms' orbitals, made orthogonal by Löwdin's method, and our own script averages over energy, so counts and shares are approximate.", "A shell's centre is the mean energy of the middle 80% of its filled states, over all its element's atoms, and its marks are the means around their 10% and 90% points. Its count includes its share of the bonds, so a formally empty shell has one too.", "What a shell has below the lowest energy that is counted, as in the 2s bands of N, O and F, is left out, so its count can be short.", "Energies are from the valence-band top, and states are counted down to −12 eV. A shell may have gaps between its marks, so its centre is a mean and needn't be a level. Weight in a distant band can pull a mark far out, and the centre too.", "The shares of the highest filled and the lowest empty state are means over any states that are degenerate with them. Those within 0.3 eV can differ, since a flatter band nearby can outweigh that state.", "The rest of the states lies in shells that aren't named, such as most elements' outer s, or in no orbital, as between the atoms.", "The remaining notes are on the crystal's structure and ground state.", "In a crystal of molecules, the gap in r²SCAN+rVV10 was typically 35 to 45% narrower than by G₀W₀ in our tests."], "values": {"filled_shells": {"C 2p": {"electrons_per_atom": 2.9, "centre_eV": -4.01, "lower_mark_eV": -9.0, "upper_mark_eV": -0.3}, "H 1s": {"electrons_per_atom": 0.6, "centre_eV": -5.83, "lower_mark_eV": -9.1, "upper_mark_eV": -2.6}, "O 2p": {"electrons_per_atom": 4.9, "centre_eV": -2.48, "lower_mark_eV": -6.3, "upper_mark_eV": -0.3}, "N 2p": {"electrons_per_atom": 4.0, "centre_eV": -6.83, "lower_mark_eV": -9.0, "upper_mark_eV": -3.3}, "S 3p": {"electrons_per_atom": 1.5, "centre_eV": -6.1, "lower_mark_eV": -9.7, "upper_mark_eV": -3.6}}, "shares_within_0.3_eV_of_the_valence_band_top_percent": {"C 2p": 56, "O 2p": 40, "N 2p": 2, "H 1s": 1, "the rest": 1}, "shares_within_0.3_eV_of_the_conduction_band_bottom_percent": {"C 2p": 86, "O 2p": 4, "S 3p": 2, "H 1s": 2, "the rest": 7}, "shares_of_the_highest_filled_state_percent": {"O 2p": 50, "C 2p": 45, "N 2p": 4, "the rest": 1}, "shares_of_the_lowest_empty_state_percent": {"C 2p": 87, "O 2p": 2, "S 3p": 1, "H 1s": 1, "the rest": 9}}, "structure": {"cell": {"a": 7.439, "b": 7.21, "c": 13.787}, "sites": [["C", "4a", 0.0326, 0.2353, 0], ["C", "4a", 0.0338, 0.7376, 0.3045], ["C", "4a", 0.0695, 0.6173, 0.4658], ["C", "4a", 0.0733, 0.1183, 0.8392], ["C", "4a", 0.1038, 0.6045, 0.367], ["C", "4a", 0.1064, 0.1042, 0.938], ["H", "4a", 0.0672, 0.8166, 0.6353], ["H", "4a", 0.1028, 0.3418, 0.1331], ["H", "4a", 0.1461, 0.1128, 0.1216], ["H", "4a", 0.1223, 0.5155, 0.5161], ["H", "4a", 0.1306, 0.0182, 0.7894], ["H", "4a", 0.1857, 0.4926, 0.3386], ["H", "4a", 0.1872, -0.0083, 0.9667], ["O", "4a", 0.0685, 0.2321, 0.6231], ["O", "4a", 0.1798, 0.5548, 0.163], ["O", "4a", 0.2244, 0.8859, 0.1685], ["N", "4a", 0.0568, 0.217, 0.1041], ["S", "4a", 0.092, 0.7333, 0.1796]], "relaxed_in": "r²SCAN+rVV10", "starting_structure": "a measured one from the Crystallography Open Database"}, "ground_state": {"method": "r²SCAN+rVV10", "program": "our DFT code", "energy_above_hull_meV_per_atom": 183, "magnetic_order": "none"}, "run_times": {"this_property": ["Our DFT code, r²SCAN+rVV10 single point with density of states (72 atoms, 48 k-points, 256-point k-mesh for the density of states): 6.0 min on 16 vCPUs (Intel Xeon)."]}}